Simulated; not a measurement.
{"formula": "SbH3F8", "space_group": "P2_1", "property": "electric field gradients and quadrupole couplings", "method": {"name": "r²SCAN+rVV10", "program": "dft", "known_error": "In our tests on 74 crystals, 83 quadrupole couplings of various elements lay typically 10% from the measured ones, and within 25% four times in five, though small ones can be far off."}, "notes": ["The gradients are for atoms at rest. Vzz is the tensor's principal value of largest size. A coupling is the size of eQVzz/h, for the isotope's tabulated quadrupole moment Q (Stone, IAEA, INDC(NDS)-0833, 2021). A site's number counts its element's sites in the structure's order.", "Spin–orbit coupling is left out, which can move the gradients at and beside Sb. In our tests it moved some heavy elements' by next to nothing, and Bi's in Bi₂Se₃ by over half.", "Our tests had no ²H.", "The remaining notes are on the crystal's structure and ground state.", "In a crystal of molecules, the gap in r²SCAN+rVV10 was typically 35 to 45% narrower than by G₀W₀ in our tests."], "caution": "The crystal's structure or ground state is in some doubt; see the notes after the results.", "structure": {"cell": {"a": 4.915, "b": 11.159, "c": 5.292, "beta": 114.21}, "sites": [["Sb", "2a", 0.1649, 0, 0.2372], ["H", "2a", 0.2365, 0.2792, 0.7997], ["H", "2a", 0.2551, 0.8256, 0.6792], ["H", "2a", 0.3912, 0.1885, 0.5895], ["F", "2a", -0.0554, 0.8553, 0.1029], ["F", "2a", 0.0939, 0.5948, 0.0494], ["F", "2a", 0.084, 0.7821, 0.6574], ["F", "2a", 0.0311, 0.5326, 0.5347], ["F", "2a", 0.4078, 0.1498, 0.408], ["F", "2a", 0.4014, 0.2276, 0.8081], ["F", "2a", 0.4535, 0.9127, 0.534], ["F", "2a", 0.4021, 0.9774, 0.0412]], "relaxed_in": "r²SCAN+rVV10", "starting_structure": "a calculated one from the Alexandria database"}, "values": {"sites": {"Sb": {"Vzz_1e21_V_per_m2": 18.6, "asymmetry": 0.17, "Vzz_axis": "towards a neighbouring F", "isotope": "121Sb", "quadrupole_coupling_size_MHz": 244, "highest_NQR_line_MHz": 72.7}, "H1": {"Vzz_1e21_V_per_m2": 2.66, "asymmetry": 0.05, "isotope": "2H", "quadrupole_coupling_size_MHz": 0.184, "highest_NQR_line_MHz": 0.14}, "H2": {"Vzz_1e21_V_per_m2": 4.25, "asymmetry": 0.02, "isotope": "2H", "quadrupole_coupling_size_MHz": 0.294, "highest_NQR_line_MHz": 0.222}, "H3": {"Vzz_1e21_V_per_m2": 1.05, "asymmetry": 0.06, "isotope": "2H", "quadrupole_coupling_size_MHz": 0.073, "highest_NQR_line_MHz": 0.056}, "F1": {"Vzz_1e21_V_per_m2": 15.5, "asymmetry": 0.21}, "F2": {"Vzz_1e21_V_per_m2": 17.8, "asymmetry": 0.11}, "F3": {"Vzz_1e21_V_per_m2": 24.2, "asymmetry": 0.04}, "F4": {"Vzz_1e21_V_per_m2": 17.3, "asymmetry": 0.08}, "F5": {"Vzz_1e21_V_per_m2": 15.4, "asymmetry": 0.73}, "F6": {"Vzz_1e21_V_per_m2": 19.0, "asymmetry": 0.57}, "F7": {"Vzz_1e21_V_per_m2": 15.5, "asymmetry": 0.14}, "F8": {"Vzz_1e21_V_per_m2": 17.3, "asymmetry": 0.11}}}, "ground_state": {"method": "r²SCAN+rVV10", "program": "dft", "energy_above_hull_meV_per_atom": 20, "magnetic_order": "none"}, "notes_on_the_results": {"notes": ["By Löwdin's projections, Sb's p orbital along the axis of Vzz holds 0.48 electrons, and the two across it 0.48 each on average. These counts move charge from anions to cations, so they compare only between sites with like neighbours, and to about 0.03 electron. In our tests an imbalance of under 0.2 electron followed the gradient poorly.", "The remaining notes are on the crystal's structure and ground state.", "The crystal's relaxation moved far from the starting structure."]}, "run_times": {"this_property": ["r²SCAN+rVV10 single point with electric field gradients (24 atoms, 168 k-points): 9 s on 16 vCPUs (AMD EPYC).", "r²SCAN+rVV10 single point (24 atoms, 168 k-points): 45 s on 16 vCPUs (Intel Xeon).", "Together these used 14 vCPU-minutes."]}}